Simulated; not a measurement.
{"formula": "SrBiBS4", "space_group": "C2/m", "property": "spin–orbit splittings at the band edges", "method": {"name": "r²SCAN with spin–orbit coupling", "program": "dft", "known_error": "In our tests on 11 semiconductors with no atom heavier than tellurium, r²SCAN's split-off energies were typically 5% under the measured ones (in Carrier and Wei, arXiv:cond-mat/0403409), while its gaps are usually too narrow, and its spin splittings have had only one test against measurement (Sakano et al., arXiv:1205.3005)."}, "notes": ["The bands, and so the gap, were made self-consistent with spin–orbit coupling, with no atom moved.", "The crystal has an inversion, which with time reversal keeps every level twofold, so no band's spins are split.", "Coordinates of k are in the reciprocal axes of the conventional cell.", "The remaining notes are on the crystal's structure and ground state.", "Without spin–orbit coupling, the gap in r²SCAN+rVV10 of a compound of Pb, Bi or Po can be far wider than the real one, as it is in PbTe and Bi₂Te₃.", "With spin–orbit coupling a gap in r²SCAN+rVV10 is usually too narrow, so it needn't be nearer the real one than the gap without."], "structure": {"cell": {"a": 14.269, "b": 6.168, "c": 7.489, "beta": 102.11}, "sites": [["Sr", "4i", 0.1836, 0, 0.1862], ["Bi", "4i", 0.4605, 0, 0.2421], ["B", "4i", 0.1058, 0, 0.6533], ["S", "4i", 0.0343, 0, 0.8241], ["S", "4i", 0.3383, 0, 0.9432], ["S", "8j", 0.1411, 0.2518, 0.5661]], "relaxed_in": "r²SCAN+rVV10", "starting_structure": "a calculated one, made by putting other elements into a structure from the Materials Project or the Crystallography Open Database and relaxing it with the learned potential PET-OMat"}, "values": {"r²SCAN_gap_without_the_coupling_eV": 1.97, "r²SCAN_gap_with_the_coupling_eV": 1.67, "valence_top_at": "zone-boundary point k = (1, 0, 0)", "conduction_bottom_at": "near k = (0.71, 0.49, −0.37)", "valence_spin_splitting_meV": 0, "valence_spin_splitting_coefficient_α_eV_Å": 0, "conduction_spin_splitting_meV": 0, "conduction_spin_splitting_coefficient_α_eV_Å": 0}, "ground_state": {"method": "r²SCAN+rVV10", "program": "dft", "energy_above_hull_meV_per_atom": 19, "magnetic_order": "none"}, "notes_on_the_results": {"notes": ["Without the coupling, neither edge is a threefold level that lies clear of the other bands, so no split-off energy is given."]}, "run_times": {"this_property": ["r²SCAN single point, 2 runs (14 atoms): 11 s (36 k-points) and 19 s (120 k-points) on 4 vCPUs (AMD EPYC).", "r²SCAN single point with band energies (14 atoms, 36 k-points, bands at 78 k-points): 8 s on 16 vCPUs (AMD EPYC).", "r²SCAN single point with band energies (14 atoms, 36 k-points, bands at 20 k-points): 13 s on 4 vCPUs (AMD EPYC).", "r²SCAN+SOC single point with band energies (14 atoms, 36 k-points, with a search for the band edges over many further k-points): 13 s on 16 vCPUs (AMD EPYC).", "Together these used 8.5 vCPU-minutes."]}}